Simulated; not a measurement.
{"formula": "Ba3Tb2IrO9", "space_group": "P-3m1", "property": "relaxed structure and formation energy", "method": {"name": "r²SCAN", "program": "our DFT code", "known_error": "On compounds of trivalent lanthanides with 4f in the core in our tests, it missed measured volumes by 1.5% and five formation enthalpies by 0.1 eV per atom on average. Its competing phases and elements may have used any of our builds. Put on one zero, their energies agreed within 0.13 meV per atom in nine of ten, but about one magnetic run in fifty ended in another state."}, "notes": ["A learned potential took the relaxation's first steps, and DFT finished it. No distortion of lower symmetry was looked for, except any that an order of spins or orbitals brings, so the crystal may be unstable against one.", "The values with spin–orbit coupling rest on a further run, with no atom moved and the spins started along c. All the others leave it out.", "The hull is built from a list of measured and predicted phases of these elements, in the same method. Most of those were relaxed by a learned potential and then loosely by DFT, which in a few left the potential's cell as it was.", "A label such as Ba1 counts that element's sites, in the structure's order.", "The formation energy is relative to bcc Ba, hcp Tb (taken without spin, though weak 5d moments would lower that metal by about 20 meV per atom in r²SCAN with 4f frozen), fcc Ir and O₂ molecules.", "Our list of phases has no other structure of this formula, so none was compared.", "Tb is calculated as trivalent, with its 4f electrons held in the core, so their moment and levels are left out. Its PAW file is pslibrary's, regenerated with an added f projector that was set by agreement with VASP.", "Holding 4f in the core leaves false steps in formation energy from one lanthanide to the next. In our tests against measurement, and relative to La₂O₃, the sesquioxides in plain r²SCAN are bound too weakly by 0.4 eV for each Pr, 0.25 for Nd and 0.1 for Sm, and too strongly by up to 0.1 for Tb to Er and 0.2 for Tm. Gd's and Lu's, with 4f in the valence, are 0.15 and 0.2 too weak on that scale. The steps are smaller in alloys. The energy above the hull mostly cancels these steps. A frozen 4f shell overstates the lanthanides' contraction. In our r²SCAN tests against measured cells, insulators' volumes were typically 2% too large with Pr or Nd and 1 to 2% too small with Dy to Tm, against 0.5% too large with Y, La or Lu. Tb's filled 4f level can really lie above the anions' bands, and narrow the gap greatly. Tb₂O₃'s measured optical gap is 3.8 eV (quoted by Gillen et al., arXiv:1208.0503), while in our test HSE06 gave 5.1 with Tb's 4f shell frozen.", "Its gap is called direct or indirect in the zone of the magnetic cell, which is twice as large as the crystal's primitive cell and folds its bands.", "With spin–orbit coupling a gap in r²SCAN is usually too narrow, so it needn't be nearer the real one than the gap without.", "Its values with spin–orbit coupling are our DFT code's without it, plus the changes that VASP finds in r²SCAN, since our DFT code can't add it with our PAW files that hold 4f electrons in the core.", "The magnetic orders were compared without spin–orbit coupling, which is strong on Ir, and can change which is lowest.", "r²SCAN can choose the wrong magnetic order, or give one to a crystal that really has none."], "caution": "Some of these results are doubtful; see the notes after them.", "structure": {"cell": {"a": 6.055, "c": 7.363}, "sites": [["Ba", "1a", 0, 0, 0], ["Ba", "2d", "1/3", "2/3", 0.3161], ["Tb", "2d", "1/3", "2/3", 0.8266], ["Ir", "1b", 0, 0, 0.5], ["O", "3e", 0.5, 0, 0], ["O", "6i", 0.1513, 0.8487, 0.6495]], "relaxed_in": "r²SCAN", "before_relaxation": {"source": "a guess, made by putting other elements into another crystal's structure, and relaxing or resizing it with learned potentials", "space_group": "P-3m1", "cell": {"a": 6.041, "c": 7.376}, "sites": [["Ba", "1a", 0, 0, 0], ["Ba", "2d", "1/3", "2/3", 0.3178], ["Tb", "2d", "1/3", "2/3", 0.8281], ["Ir", "1b", 0, 0, 0.5], ["O", "3e", 0.5, 0, 0], ["O", "6i", 0.1521, 0.8479, 0.6499]]}}, "values": {"formation_energy_eV_per_atom": -2.8, "energy_above_hull_meV_per_atom": 0, "band_gap_eV": 0.87, "gap_is_direct": false, "least_direct_gap_eV": 0.94, "density_g_per_cm3": 7.57, "volume_Å3_per_atom": 15.58, "magnetic_order_without_4f_moments": "antiferromagnetic", "kind_of_order_is_decided_in_this_method": true, "net_moment_without_4f_moments_μB_per_formula_unit": 0.0, "formation_energy_with_spin_orbit_eV_per_atom": -2.794, "band_gap_with_spin_orbit_eV": 0.74, "dimensions_of_bonding": 3, "is_polar": false, "nearest_neighbours_Å": {"Ir–O": 1.93, "Tb–O": 2.16, "Ba–O": 2.91}, "neighbours": {"Ba1": "12 O at 3.03 Å [BaO₁₂ cuboctahedron]", "Ba2": "12 O (3 at 2.91, 6 at 3.04 and 3 at 3.11 Å) [BaO₁₂ cuboctahedron]", "Tb": "6 O (3 at 2.16 and 3 at 2.31 Å) [TbO₆ octahedron]", "Ir": "6 O at 1.93 Å [IrO₆ octahedron]", "O1": "2 Tb at 2.16 Å (180° apart) and 4 Ba (2 at 2.91 and 2 at 3.03 Å)", "O2": "1 Ir at 1.93 Å, 1 Tb at 2.31 Å and 4 Ba (1 at 3.03, 2 at 3.04 and 1 at 3.11 Å)"}, "shortest_distances_of_other_pairs_Å": {"Ba–Tb": 3.6, "Ba–Ir": 3.68}, "lowest_mixture_of_other_formulas": [{"formula": "Ba2TbIrO6", "space_group": "Fm-3m", "share_of_atoms": 0.667, "formation_energy_eV_per_atom": -2.627, "structure_is_from": "the Materials Project"}, {"formula": "BaTb2O4", "space_group": "Pnma", "share_of_atoms": 0.233, "formation_energy_eV_per_atom": -3.584, "structure_is_from": "the Materials Project"}, {"formula": "BaO2", "space_group": "I4/mmm", "share_of_atoms": 0.1, "formation_energy_eV_per_atom": -2.087, "structure_is_from": "the Materials Project"}], "energy_above_that_mixture_meV_per_atom": -5}, "notes_on_the_results": {"notes": ["Through its 12 O, Ba1 shares faces with 6 Ba, 6 Tb and 2 Ir, and corners with 12 Ba. Through its 12 O, Ba2 shares faces with 6 Ba, 5 Tb and 3 Ir, and corners with 12 Ba. Through its 6 O, Tb shares faces with 8 Ba, and corners with 3 Tb (Tb–O–Tb 180°) and 3 Ir. Through its 6 O, Ir shares faces with 8 Ba, and corners with 6 Tb.", "The relaxed crystal is itself among the listed phases, one built by analogy with a form of Ba₃Lu₂MoO₉.", "In VASP's r²SCAN, the gap with spin–orbit coupling is 0.76 eV, against 0.88 eV without it. Its band edges weren't searched for again with spin–orbit coupling, so its gap with that may be too wide.", "Without a U, the gap in r²SCAN of a compound with moments on an open d shell can be several times too narrow."]}, "run_times": {"relaxation_and_ground_state": ["The learned potential PET-OMat, first guess at the structure, which DFT may not use (15 atoms): 15 s on 4 vCPUs (AMD EPYC).", "Our DFT code, r²SCAN single point, 5 runs (15 atoms): from 9 s (100 k-points, light settings) to 31 s (144 k-points, spin-polarised) on 4 vCPUs (Intel Xeon), summing to 85 s.", "Our DFT code, r²SCAN single point, 4 runs (30 atoms, spin-polarised): from 12 s (50 k-points, light settings) to 27 s (72 k-points, light settings) on 16 vCPUs (Intel Xeon), summing to 86 s.", "Our DFT code, r²SCAN relaxation (15 atoms, 100 k-points, spin-polarised, 5 steps): 13 s on 16 vCPUs (Intel Xeon).", "Our DFT code, r²SCAN single point with band energies, 3 runs (30 atoms, 72 k-points, spin-polarised): from 26 s (bands at 10 k-points) to 3.3 min (bands at 113 k-points) on 16 vCPUs (Intel Xeon), summing to 5.2 min."]}}